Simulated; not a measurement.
{"formula": "C34H18O20Sr5", "space_group": "P-1", "property": "spin–orbit splittings at the band edges", "method": {"name": "r²SCAN with spin–orbit coupling", "program": "dft", "known_error": "In our tests on 11 semiconductors with no atom heavier than tellurium, r²SCAN's split-off energies were typically 5% under the measured ones (in Carrier and Wei, arXiv:cond-mat/0403409), while its gaps are usually too narrow, and its spin splittings have had only one test against measurement (Sakano et al., arXiv:1205.3005)."}, "notes": ["The bands, and so the gap, were made self-consistent with spin–orbit coupling, with no atom moved.", "The crystal has an inversion, which with time reversal keeps every level twofold, so no band's spins are split.", "Coordinates of k are in the reciprocal axes of the conventional cell.", "The remaining notes are on the crystal's structure and ground state.", "The gap in r²SCAN+rVV10 is typically 20 to 30% too narrow, by our tests."], "values": {"r²SCAN_gap_without_the_coupling_eV": 3.8, "r²SCAN_gap_with_the_coupling_eV": 3.8, "valence_top_at": "near k = (0.08, −0.17, 0.5)", "conduction_bottom_at": "near k = (0.26, −0.23, 0.26)", "valence_spin_splitting_meV": 0, "valence_spin_splitting_coefficient_α_eV_Å": 0, "conduction_spin_splitting_meV": 0, "conduction_spin_splitting_coefficient_α_eV_Å": 0}, "structure": {"cell": {"a": 6.954, "b": 10.148, "c": 12.322, "alpha": 91.33, "beta": 89.66, "gamma": 104.2}, "sites": [["Sr", "1a", 0, 0, 0], ["Sr", "2i", 0.1247, 0.3787, 0.1169], ["Sr", "2i", 0.4315, 0.7898, 0.0553], ["H", "2i", -0.0242, 0.1832, 0.6701], ["H", "2i", 0.0758, 0.3114, 0.4973], ["H", "2i", 0.1111, 0.8757, 0.6317], ["H", "2i", 0.1901, 0.1529, 0.3756], ["H", "2i", 0.2644, 0.8266, 0.4574], ["H", "2i", 0.3052, 0.5359, 0.5063], ["H", "2i", 0.3699, 0.6419, 0.3557], ["H", "2i", 0.4303, 0.641, 0.6842], ["H", "2i", 0.3846, 0.1855, 0.5471], ["C", "2i", 0.0724, 0.285, 0.6711], ["C", "2i", 0.0831, 0.2616, 0.8699], ["C", "2i", 0.1298, 0.3547, 0.5759], ["C", "2i", 0.1406, 0.344, 0.7714], ["C", "2i", 0.2594, 0.4827, 0.5807], ["C", "2i", 0.2649, 0.8706, 0.6285], ["C", "2i", 0.2681, 0.4745, 0.7765], ["C", "2i", 0.2797, 0.92, 0.8279], ["C", "2i", 0.2963, 0.5719, 0.2898], ["C", "2i", 0.31, 0.1015, 0.1758], ["C", "2i", 0.3273, 0.5507, 0.8817], ["C", "2i", 0.3288, 0.5417, 0.6803], ["C", "2i", 0.3508, 0.8426, 0.5315], ["C", "2i", 0.3418, 0.1439, 0.3763], ["C", "2i", 0.3757, 0.892, 0.7238], ["C", "2i", 0.4262, 0.1151, 0.2782], ["C", "2i", 0.4519, 0.1642, 0.4712], ["O", "2i", 0.0888, 0.8146, 0.1245], ["O", "2i", 0.1521, 0.1408, 0.1759], ["O", "2i", 0.1918, 0.5473, 0.9528], ["O", "2i", 0.1948, 0.457, 0.3138], ["O", "2i", 0.205, 0.8214, 0.8887], ["O", "2i", 0.2115, 0.2677, 0.9442], ["O", "2i", 0.2736, 0.0406, 0.848], ["O", "2i", 0.3235, 0.6153, 0.1938], ["O", "2i", 0.3738, 0.0515, 0.091], ["O", "2i", 0.5008, 0.6222, 0.8942]], "relaxed_in": "r²SCAN+rVV10", "starting_structure": "a measured one from the Crystallography Open Database"}, "ground_state": {"method": "r²SCAN+rVV10", "program": "dft", "energy_above_hull_meV_per_atom": 165, "magnetic_order": "none"}, "notes_on_the_results": {"notes": ["Without the coupling, neither edge is a threefold level that lies clear of the other bands, so no split-off energy is given."]}, "run_times": {"this_property": ["r²SCAN single point, 2 runs (77 atoms): 12 s (12 k-points) and 54 s (60 k-points) on 16 vCPUs (AMD EPYC).", "r²SCAN single point with band energies, 3 runs (77 atoms, 12 k-points): from 25 s (bands at 30 k-points) to 53 s (bands at 83 k-points) on 16 vCPUs (AMD EPYC), summing to 1.8 min.", "r²SCAN+SOC single point with band energies (77 atoms, 12 k-points, with a search for the band edges over many further k-points): 78 s on 16 vCPUs (AMD EPYC).", "Together these used 67 vCPU-minutes."]}}